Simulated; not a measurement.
{"formula": "FeI2", "space_group": "P-3m1", "property": "relaxed structure and ground state", "method": {"name": "r²SCANh", "program": "dft", "in_general": "The crystal is relaxed with density functional theory in a plane-wave PAW code, using r²SCANh, a hybrid of r²SCAN with a tenth of exact exchange, with spin. DFT starts from a learned potential's guess (PET-MAD or PET-OMat) where that lies near the starting structure, and from the starting structure too where the guess goes far. A few collinear magnetic orders are tried wherever a moment survives, and the relaxation keeps the starting symmetry unless such an order lowers it. All this is at 0 K, for perfectly ordered crystals, without zero-point energy, spin–orbit coupling, a Hubbard U or long-range dispersion forces. Here r²SCAN relaxes each crystal first and searches its magnetic orders. r²SCANh then relaxes it again on a coarser k-mesh, and its energy is corrected to the usual mesh by the change that r²SCAN shows between the two. That leaves an error of about 2 meV per atom in an insulator, and up to 20 in a metal. Where both functionals give a crystal no moments and a gap of over 0.15 eV, and r²SCAN shows that the coarser mesh displaces its structure, that is corrected in the same way.", "caveats": ["Spin–orbit coupling, which is left out, may narrow this gap. In our tests on 207 iodides, pooled over methods from PBE and r²SCAN to hybrids and G₀W₀, it took 0.2 eV off the gap in the median, and up to 0.5."]}, "structure": {"cell": {"a": 4.072, "c": 7.059}, "sites": [["Fe", "1a", 0, 0, 0], ["I", "2d", "1/3", "2/3", 0.2281]], "relaxed_in": "r²SCANh", "starting_structure": "a calculated one from the Materials Project", "before_relaxation": {"space_group": "P-3m1", "cell": {"a": 4.038, "c": 7.041}, "sites": [["Fe", "1a", 0, 0, 0], ["I", "2d", "1/3", "2/3", 0.2272]]}}, "values": {"volume_Å3_per_atom": 33.78, "density_g_per_cm3": 5.07, "formation_energy_eV_per_atom": -0.579, "band_gap_eV": 2.32, "least_direct_gap_eV": 2.33, "magnetic_order": "antiferromagnetic", "net_spin_moment_μB_per_formula_unit": 0.0, "largest_atomic_spin_moment_μB": 3.61}, "measured": ["Measured at an unlisted temperature: a = 4.040 Å and c = 6.750 Å (Wyckoff, Crystal Structures, volume 1, 1963; COD 9009103). The relaxed volume is 6.2% larger. Only the cell is compared, since that entry's coordinates are uncertain."], "notes_on_the_results": {"notes": ["Relaxed FeI₂: space group P-3m1, 3 atoms in the primitive cell, 33.78 Å³ per atom, 5.07 g/cm³", "Neighbours: Fe has 6 I at 2.85 Å [FeI₆ octahedron]. I has 3 Fe at 2.85 Å.", "The strongest bonds, judged by their lengths, form layers, and the shortest contact between those is I–I at 4.50 Å.", "Formation energy: −0.579 eV per atom, from ferromagnetic bcc Fe (space group Im-3m) and solid I₂ (space group Cmce).", "Magnetism: undecided, since the states that were compared may fill their orbitals differently. The results here are for the one that ends lowest, which is antiferromagnetic, with no net moment. That doubt is from r²SCAN's search. Spins are opposed in 2/3 of the Fe–Fe pairs at 4.07 Å. The moments within atomic spheres, whose radii are about 0.4 of each atom's shortest bond and so grow with it, are Fe ±3.61 μB. r²SCAN searched the magnetic orders from 11 collinear starts, and its best with opposed spins was then relaxed in r²SCANh, as were parallel spins. In r²SCANh it lies 2.2 meV per Fe below them.", "This state strains the crystal by up to 0.8%, which is averaged out in the structure above. Before that averaging, Fe has 6 I (4 at 2.84 and 2 at 2.86 Å).", "r²SCAN had relaxed the crystal to 33.50 Å³ per atom.", "Band gap (r²SCANh): 2.32 eV, indirect. The least direct gap is 2.33 eV. That is in the zone of the magnetic cell, which is 4 times as large as the crystal's primitive cell and folds its bands. Spin–orbit coupling, which is left out, may narrow this gap. In our tests on 207 iodides, pooled over methods from PBE and r²SCAN to hybrids and G₀W₀, it took 0.2 eV off the gap in the median, and up to 0.5. On this structure r²SCAN's gap is 0.81 eV, and direct."]}, "run_times": {"this_calculation": ["r²SCAN single point, 15 runs: from 2 s (3 atoms, 196 k-points, light settings) to 80 s (12 atoms, 48 k-points, spin-polarised) on 4 vCPUs, summing to 4.9 min.", "r²SCAN single point, 5 runs (spin-polarised): from 12 s (12 atoms, 64 k-points, light settings) to 36 s (3 atoms, 2,160 k-points) on 16 vCPUs (AMD EPYC), summing to 1.9 min.", "r²SCAN relaxation (3 atoms, 405 k-points, spin-polarised, 9 steps): 2.1 min on 4 vCPUs (Intel Xeon).", "r²SCAN relaxation, 5 runs (spin-polarised): from 35 s (6 atoms, 96 k-points, 9 steps) to 2.2 min (12 atoms, 48 k-points, 12 steps) on 16 vCPUs, summing to 5.6 min.", "r²SCANh single point, 2 runs (12 atoms, 48 k-points, spin-polarised): 5.5 to 18 min each on 32 vCPUs (Intel Xeon).", "r²SCANh single point, 3 runs (spin-polarised): from 73 s (3 atoms, 192 k-points) to 4.9 min (12 atoms, 24 k-points) on 16 vCPUs, summing to 8.1 min.", "PBEsol+U single point, 8 runs (spin-polarised): from 4 s (3 atoms, 36 k-points) to 14 s (12 atoms, 6 k-points) on 4 vCPUs (Intel Xeon), summing to 58 s.", "PBEsol+U search for the lowest filling of the orbitals, 2 runs (spin-polarised, light settings): 32 s (3 atoms, 36 k-points) and 35 s (12 atoms, 6 k-points) on 4 vCPUs (Intel Xeon).", "r²SCANh relaxation (12 atoms, 48 k-points, spin-polarised, 5 steps): 21 min on 32 vCPUs (Intel Xeon).", "r²SCANh relaxation (3 atoms, 192 k-points, spin-polarised, 6 steps): 8.0 min on 16 vCPUs (AMD EPYC).", "r²SCAN single point with band energies, 2 runs (12 atoms, 90 k-points, spin-polarised): 25 s (bands at 5 k-points) and 55 s (bands at 107 k-points) on 16 vCPUs (AMD EPYC).", "Together these used 31 vCPU-hours."]}}